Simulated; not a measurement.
{"formula": "Sr2MgPt2Sn3", "space_group": "Cm", "property": "Mössbauer parameters", "of": {"nucleus": "119Sn"}, "method": {"name": "r²SCAN", "program": "dft", "known_error": "In our tests its isomer shifts missed 27 measured ones by 0.12 mm/s on average, and its splittings were typically a quarter off, and too large for tin(II)."}, "notes": ["The parameters are for atoms at rest. Velocities are for the γ ray of 23.87 keV. The splitting has the sign of eQVzz, for the excited level's tabulated quadrupole moment Q of −132 mb (Stone, IAEA, INDC(NDS)-0833, 2021). A site's number counts its element's sites in the structure's order.", "The isomer shift is against CaSnO₃ or SnO₂, from the density at the nucleus by a straight line that is fitted to the measured shifts of 27 sites. How well it ranks similar crystals hasn't been tested.", "Spin–orbit coupling is left out, which can move the gradients at and beside Pt and Sn. In our tests it moved some heavy elements' by next to nothing, and Bi's in Bi₂Se₃ by over half."], "values": {"sites": {"Sn1": {"isomer_shift_mm_per_s": 1.93, "quadrupole_splitting_mm_per_s": -1.22, "Vzz_1e21_V_per_m2": 14.3, "asymmetry": 0.47, "Vzz_axis": "along a"}, "Sn2": {"isomer_shift_mm_per_s": 2.01, "quadrupole_splitting_mm_per_s": -1.07, "Vzz_1e21_V_per_m2": 12.4, "asymmetry": 0.46, "Vzz_axis": "along a"}, "Sn3": {"isomer_shift_mm_per_s": 1.79, "quadrupole_splitting_mm_per_s": -0.38, "Vzz_1e21_V_per_m2": 4.16, "asymmetry": 0.8, "Vzz_axis": "at 50° to its shortest bond (to Pt)"}}, "mean_isomer_shift_mm_per_s": 1.91}, "structure": {"cell": {"a": 11.552, "b": 4.448, "c": 7.654, "beta": 91.08}, "sites": [["Sr", "2a", 0, 0, 0], ["Sr", "2a", 0.1211, 0, 0.4959], ["Mg", "2a", 0.3892, 0, 0.3033], ["Pt", "2a", 0.2789, 0, 0.9876], ["Pt", "2a", 0.847, 0, 0.5009], ["Sn", "2a", 0.4131, 0, 0.6918], ["Sn", "2a", 0.7109, 0, 0.7961], ["Sn", "2a", 0.7157, 0, 0.1948]], "relaxed_in": "r²SCAN", "starting_structure": "a calculated one from the Open Quantum Materials Database"}, "ground_state": {"method": "r²SCAN", "program": "dft", "energy_above_hull_meV_per_atom": 24, "magnetic_order": "none"}, "notes_on_the_results": {"notes": ["By Löwdin's projections, Sn1's valence shell holds 1.42 s and 2.89 p electrons, of which the p orbital along the axis of Vzz holds 0.83 electrons, and the two across it 1.03 each on average; Sn2's valence shell holds 1.41 s and 2.72 p electrons, of which the p orbital along the axis of Vzz holds 0.82 electrons, and the two across it 0.95 each on average; Sn3's valence shell holds 1.39 s and 3.07 p electrons, of which the p orbital along the axis of Vzz holds 0.93 electrons, and the two across it 1.07 each on average. These counts move charge from anions to cations, so they compare only between sites with like neighbours, and to about 0.03 electron. In our tests an imbalance of under 0.2 electron followed the gradient poorly. In a few test crystals an s electron was worth about +3.6 mm/s of shift, and a p electron −0.4."]}, "run_times": {"this_property": ["r²SCAN single point with electric field gradients, 2 runs (8 atoms): 27 s (960 k-points) and 56 s (2,058 k-points) on 16 vCPUs (AMD EPYC).", "r²SCAN single point (8 atoms, 540 k-points): 21 s on 16 vCPUs (AMD EPYC).", "Together these used 28 vCPU-minutes."]}}